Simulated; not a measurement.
{"formula": "Ag2S3", "space_group": "Fdd2", "property": "large polarons", "method": {"name": "r²SCAN+rVV10, by Fröhlich's model and Feynman's solution of it, from the band masses, the Born charges and the vibrations at Γ, with the response to a field in r²SCAN", "program": "dft", "known_error": "In our tests on six simple semiconductors and halides, the electrons' coupling lay within 20% of the value that follows from measurements in five (listed by Devreese, arXiv:cond-mat/0004497) and was half of it in CuCl (whose measured phonon we took from memory), and holes, edges of d or f bands and compounds of Pb, Bi or Po weren't tested."}, "notes": ["Masses are in electron masses, at the polar phonons' energy from each band edge, and α is the Fröhlich coupling. The model leaves out short-range forces, which can trap a carrier whatever its α.", "Here k is in the reciprocal vectors of the cell that is given.", "The remaining notes are on the crystal's structure and ground state.", "r²SCAN+rVV10 puts Cu's and Ag's filled d levels too high, so such a compound's gap is typically 0.6 to 1.1 eV too narrow, and can close."], "caution": "Some of these results are doubtful; see the notes after them.", "structure": {"cell": {"a": 12.162, "b": 16.744, "c": 4.385}, "sites": [["Ag", "16b", 0.049, 0.2071, 0], ["S", "8a", 0, 0, 0.3305], ["S", "16b", 0.1077, 0.0624, 0.0461]], "relaxed_in": "r²SCAN+rVV10", "starting_structure": "a calculated one from the Alexandria database"}, "values": {"electron_frohlich_coupling": null, "electron_polaron_binding_meV": null, "electron_polaron_mass_m_e": null, "hole_frohlich_coupling": null, "hole_polaron_binding_meV": null, "hole_polaron_mass_m_e": null, "mean_longitudinal_polar_phonon_meV": null}, "ground_state": {"method": "r²SCAN+rVV10", "program": "dft", "energy_above_hull_meV_per_atom": 113, "magnetic_order": "none"}, "notes_on_the_results": {"notes": ["A vibration at Γ is too near zero to tell whether the crystal would distort. It lies at 15i cm⁻¹, and its kinetic energy is 50% Ag and 50% S.", "ε∞ is 7.10. What follows is for the undistorted crystal, and leaves out any vibration that stays imaginary with the long wave's own field. By the others, 1/ε∞ − 1/ε₀, as a mean over directions, is 0.0414. The longitudinal polar modes that screen most lie between 6 and 36 meV. One mean stands for them only roughly. Of all this, only ε∞ counts as a value.", "Electrons, at a point near k = (0, 0, 0.15): the conductivity mass is 0.51, and α uses ⟨√m⟩² = 0.57. Summed over the polar modes, α is 1.12, and with a mean phonon of 13 meV the length √(ħ/2mω) is 22.9 Å. The polaron is bound by 14.3 meV, and its mass is 0.63. By direction and band, the masses run from about 0.29 to 1.7 or more, so one mass stands for them only roughly. Another valley at a point near k = (0.92, 0, 0), 0.08 eV further from the gap, is left out. None of these numbers for the electrons counts as a value, since the crystal may distort.", "Holes, at Γ: the conductivity mass is 0.51, and α uses ⟨√m⟩² = 0.56. Summed over the polar modes, α is 1.08, and with a mean phonon of 13 meV the length √(ħ/2mω) is 22.9 Å. The polaron is bound by 14.1 meV, and its mass is 0.63. By direction and band, the masses run from about 0.28 to 0.86 or more, so one mass stands for them only roughly. None of these numbers for the holes counts as a value, since the crystal may distort.", "With so narrow a calculated gap, ε∞ and a light band's mass can be far off, and the polarons' values with them."]}, "run_times": {"this_property": ["r²SCAN+rVV10 finite-difference Γ-point phonons with their ground state (10 atoms, 160 k-points): 6.0 min on 4 vCPUs (Intel Xeon Platinum 8375C).", "r²SCAN DFPT permittivity and Born charges with their ground state (10 atoms, 160 k-points, further k-points of its own for the field's response): 3.0 min on 4 vCPUs (Intel Xeon 6975P-C).", "r²SCAN+rVV10 single point with band energies, 6 runs (10 atoms, 160 k-points): from 12 s (bands at 19 k-points) to 39 s (bands at 106 k-points) on 4 vCPUs (Intel Xeon), summing to 2.4 min.", "Together these used 45 vCPU-minutes."]}}